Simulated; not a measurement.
{"formula": "Pd2PtAu6", "space_group": "C2/m", "property": "relaxed structure and formation energy", "method": {"name": "r²SCAN", "program": "dft", "known_error": "On alloys and other crystals with few anions or none in our tests, it missed measured formation enthalpies by 0.05 eV per atom and volumes by 1.5% on average. Its competing phases and elements may have used any of our builds. Put on one zero, their energies agreed within 0.13 meV per atom in nine of ten, but about one magnetic run in fifty ended in another state."}, "notes": ["A learned potential took the relaxation's first steps, and DFT finished it. No distortion of lower symmetry was looked for, except any that an order of spins or orbitals brings, so the crystal may be unstable against one.", "The values with spin–orbit coupling rest on a further run, with no atom moved. All the others leave it out.", "The hull is built from a list of measured and predicted phases of these elements, in the same method. Most of those were relaxed by a learned potential and then loosely by DFT, which in a few left the potential's cell as it was.", "In our tests the cohesive energies of 22 transition metals missed by 0.4 eV per atom on average, and a compound carries its elements' errors in proportion.", "The states at the Fermi level are averaged over about 0.1 eV.", "A label such as Au1 counts that element's sites, in the structure's order.", "The formation energy is relative to fcc Pd (ferromagnetic in r²SCAN, unlike the real metal; the moments lower that metal by about 10 meV per Pd atom), fcc Pt and fcc Au.", "Our list of phases has no other structure of this formula, so none was compared."], "values": {"formation_energy_eV_per_atom": -0.022, "energy_above_hull_meV_per_atom": 61, "cohesive_energy_eV_per_atom": 3.85, "band_gap_eV": 0.0, "states_at_fermi_level_per_eV_per_atom": 0.32, "unenhanced_sommerfeld_coefficient_mJ_per_K2_per_mol_of_atoms": 0.76, "density_g_per_cm3": 17.45, "volume_Å3_per_atom": 16.81, "magnetic_order": "none", "formation_energy_with_spin_orbit_eV_per_atom": -0.028, "band_gap_with_spin_orbit_eV": 0.0, "states_at_fermi_level_with_spin_orbit_per_eV_per_atom": 0.34, "dimensions_of_bonding": 3, "is_polar": false, "nearest_neighbours_Å": {"Au–Au": 2.75, "Pd–Au": 2.77, "Pt–Au": 2.81}, "neighbours": {"Pd": "7 Au at 2.77 to 2.86 Å and 3 Pd (2 at 2.81 and 1 at 2.82 Å)", "Pt": "10 Au (6 at 2.81, 2 at 2.83 and 2 at 2.90 Å)", "Au1": "5 Au at 2.75 to 2.90 Å, 4 Pd (2 at 2.80, 1 at 2.81 and 1 at 2.86 Å) and 1 Pt at 2.83 Å", "Au2": "1 Pd at 2.81 Å, 3 Pt at 2.81 Å and 6 Au at 2.82 to 2.90 Å", "Au3": "2 Pd at 2.77 and 2.86 Å, 7 Au at 2.80 to 2.84 Å and 1 Pt at 2.90 Å"}, "lowest_mixture_of_other_formulas": [{"formula": "PdAu3", "space_group": "P4/mmm", "share_of_atoms": 0.889, "formation_energy_eV_per_atom": -0.094, "structure_is_by_analogy": true}, {"formula": "Pt", "share_of_atoms": 0.111}], "energy_above_that_mixture_meV_per_atom": 61}, "structure": {"cell": {"a": 7.532, "b": 4.833, "c": 8.42, "beta": 99.22}, "sites": [["Pd", "4i", 0.3332, 0, 0.5561], ["Pt", "2a", 0, 0, 0], ["Au", "4i", 0.0009, 0, 0.3366], ["Au", "4i", 0.3331, 0, 0.8894], ["Au", "4i", 0.3331, 0, 0.227]], "relaxed_in": "r²SCAN", "before_relaxation": {"source": "a calculated one from the Alexandria database", "space_group": "C2/m", "cell": {"a": 7.618, "b": 4.887, "c": 8.46, "beta": 99.05}, "sites": [["Pd", "4i", 0.3332, 0, 0.5558], ["Pt", "2a", 0, 0, 0], ["Au", "4i", 0.0012, 0, 0.336], ["Au", "4i", 0.3328, 0, 0.8893], ["Au", "4i", 0.3336, 0, 0.2264]]}}, "notes_on_the_results": {"notes": ["No lower state came from starting with parallel or opposed spins."]}, "run_times": {"relaxation_and_ground_state": ["The learned potential PET-MAD, first guess at the structure, which DFT may not use (9 atoms): 17 s on 4 vCPUs (AMD EPYC).", "r²SCAN single point, 3 runs (9 atoms): from 11 s (256 k-points, light settings) to 40 s (64 k-points, spin-polarised) on 4 vCPUs (Intel Xeon), summing to 64 s.", "r²SCAN single point, 9 runs: from 6 s (9 atoms, 240 k-points, spin-polarised, light settings) to 46 s (18 atoms, 128 k-points, spin-polarised, light settings) on 16 vCPUs, summing to 2.9 min.", "r²SCAN relaxation, 2 runs (9 atoms): 21 s (300 k-points, 6 steps) and 28 s (605 k-points, 4 steps) on 16 vCPUs (Intel Xeon).", "r²SCAN single point with band energies (9 atoms, 300 k-points, bands at 458 k-points): 21 s on 16 vCPUs (AMD EPYC).", "r²SCAN single point with density of states (9 atoms, 147 k-points, 1,176-point k-mesh for the density of states): 9 s on 16 vCPUs (Intel Xeon).", "r²SCAN+SOC single point with density of states (9 atoms, 147 k-points, 1,176-point k-mesh for the density of states): 72 s on 16 vCPUs (Intel Xeon).", "Together these used 92 vCPU-minutes."]}}